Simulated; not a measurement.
{"formula": "SrAgGa2Ge", "space_group": "Imm2", "property": "Bader charges", "method": {"name": "r²SCAN, with Bader's analysis of the density", "program": "our DFT code", "known_error": "In our tests on over 100 crystals, our DFT code's and VASP's mean charges of an element differed by 0.01 e in the median, and by about 0.3 e at most, in perchlorates, where our DFT code's match a calculation with all the electrons."}, "notes": ["Sites are numbered by element in the order of the structure's list, and are given only where an element's atoms differ by 0.05 e or more.", "A Bader charge is not an oxidation state: in a salt it's usually smaller, and in an alloy it also counts how the atoms share the space.", "Our own script averages the atoms' charges, and gives any maximum of the density on a bond between two like atoms of a non-metal or metalloid to those atoms.", "Electrons between the atoms, as in an electride, count as an atom's unless the density has a maximum there."], "structure": {"cell": {"a": 4.331, "b": 4.443, "c": 11.023}, "sites": [["Sr", "2a", 0, 0, 0], ["Ag", "2b", 0, 0.5, 0.2516], ["Ga", "2a", 0, 0, 0.6178], ["Ga", "2b", 0, 0.5, 0.748], ["Ge", "2a", 0, 0, 0.3887]], "relaxed_in": "r²SCAN", "starting_structure": "a calculated one from the Alexandria database"}, "values": {"mean_charges_e": {"Sr": 1.38, "Ag": -0.41, "Ga": -0.11, "Ge": -0.74}, "charges_of_unlike_sites_e": {"Ga1": -0.22, "Ga2": 0.0}, "mean_basin_volumes_Å3": {"Sr": 19.2, "Ag": 22.2, "Ga": 20.1, "Ge": 24.6}}, "ground_state": {"method": "r²SCAN", "program": "our DFT code", "energy_above_hull_meV_per_atom": 5, "magnetic_order": "none"}, "run_times": {"this_property": ["Our DFT code, r²SCAN single point with Bader charges (5 atoms, 864 k-points): 33 s on 4 vCPUs (AMD EPYC)."]}}